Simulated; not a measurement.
{"formula": "C5H9DyN2O8", "space_group": "C222_1", "property": "electronic permittivity and Born charges", "method": {"name": "HSE06 perturbation theory, with the ions held, on the structure from r²SCAN+rVV10", "program": "our DFT code", "known_error": "In our tests of HSE06 on 19 crystals without moments, the electronic permittivity was typically 2% from the measured one, and at worst 35% too low, but no tested crystal was molecular or hydrogen-bonded or had 4f in the core."}, "notes": ["The indices and the reflectance, at normal incidence, hold well below the gap and above the vibrations, and the polarisability is by Clausius and Mossotti's relation. A single permittivity is a mean over directions, and the single index and the reflectance follow from the mean electronic permittivity. The principal indices are listed lowest first, and the birefringence is their spread.", "Tensors have x along a and y in the plane of a and b, and a Born tensor is that of the atom at its site's listed position, with a row for each direction of the field. An element's sites are numbered in the structure's order.", "The structure's stability wasn't tested in HSE06.", "The remaining notes are on the crystal's structure and ground state.", "Dy is calculated as trivalent, with its 4f electrons held in the core, so their moment and levels are left out. Its PAW file is pslibrary's, regenerated with an added f projector that was set by agreement with VASP.", "The gap in r²SCAN+rVV10 is usually too narrow, but the 4f levels that are left out, above all Pr's and Tb's, can really lie inside a wide gap, and make the real one narrower still."], "structure": {"cell": {"a": 6.61, "b": 18.393, "c": 8.362}, "sites": [["N", "8c", 0.1403, 0.0603, 0.3335], ["H", "4a", 0.2559, 0, 0], ["H", "4b", 0, 0.1525, 0.25], ["H", "4b", 0, 0.813, 0.25], ["H", "8c", 0.1588, 0.0052, 0.3276], ["H", "8c", 0.1953, 0.2099, 0.0505], ["H", "8c", 0.2373, 0.0911, 0.3999], ["Dy", "4b", 0, 0.3568, 0.25], ["C", "4a", 0.4229, 0, 0], ["C", "4b", 0, 0.0933, 0.25], ["C", "4b", 0, 0.8728, 0.25], ["C", "8c", 0.2295, 0.2564, 0.9712], ["O", "8c", 0.0137, 0.4494, 0.0699], ["O", "8c", 0.1654, 0.0953, 0.7738], ["O", "8c", 0.1745, 0.3183, 0.0166], ["O", "8c", 0.1789, 0.256, 0.3426]], "relaxed_in": "r²SCAN+rVV10", "starting_structure": "a measured one from the Crystallography Open Database"}, "values": {"electronic_permittivity": 2.42, "refractive_index": 1.55, "principal_refractive_indices": [1.52, 1.556, 1.588], "birefringence": 0.068, "reflectance_below_the_gap": 0.047, "electronic_polarisability_Å3_per_formula_unit": 19.5, "electronic_permittivity_tensor": [[2.42, 0, 0], [0, 2.52, 0], [0, 0, 2.31]], "born_charges_e": [{"site": "N", "mean": -0.98, "tensor": [[-1.14, 0.4, -0.49], [-0.02, -0.8, -0.06], [-0.51, 0.31, -0.99]]}, {"site": "H1", "mean": -0.01, "tensor": [[-0.24, 0, 0], [0, 0.07, 0.02], [0, 0.03, 0.15]]}, {"site": "H2", "mean": 0.23, "tensor": [[0.18, 0, 0.03], [0, 0.29, 0], [0.02, 0, 0.22]]}, {"site": "H3", "mean": 0.01, "tensor": [[0.1, 0, -0.02], [0, -0.21, 0], [-0.04, 0, 0.14]]}, {"site": "H4", "mean": 0.49, "tensor": [[0.33, -0.1, -0.06], [-0.05, 0.77, 0.1], [-0.06, -0.03, 0.37]]}, {"site": "H5", "mean": -0.01, "tensor": [[0.1, -0.05, 0.07], [-0.02, -0.14, 0.11], [0.06, 0.14, 0.02]]}, {"site": "H6", "mean": 0.54, "tensor": [[0.52, 0.18, 0.19], [0.14, 0.58, 0.18], [0.18, 0.22, 0.52]]}, {"site": "Dy", "mean": 4.25, "tensor": [[4.29, 0, -0.25], [0, 4.44, 0], [-0.14, 0, 4.03]]}, {"site": "C1", "mean": 1.79, "tensor": [[1.5, 0, 0], [0, 2.63, -1.44], [0, -1.55, 1.24]]}, {"site": "C2", "mean": 1.02, "tensor": [[1.5, 0, 0.96], [0, 0.48, 0], [1.07, 0, 1.06]]}, {"site": "C3", "mean": 1.58, "tensor": [[3.16, 0, -0.55], [0, 1.22, 0], [-0.29, 0, 0.36]]}, {"site": "C4", "mean": 1.62, "tensor": [[0.93, -0.56, -1.02], [-0.65, 1.99, 0.9], [-0.99, 0.85, 1.94]]}, {"site": "O1", "mean": -1.64, "tensor": [[-1.14, 0.21, -0.08], [0.69, -2.31, 1.11], [-0.41, 1.14, -1.46]]}, {"site": "O2", "mean": -1.49, "tensor": [[-2.58, 0.53, -0.32], [0.05, -1.2, -0.02], [-0.15, 0.08, -0.68]]}, {"site": "O3", "mean": -1.48, "tensor": [[-1.01, 0.54, 0.55], [0.4, -2.04, -0.46], [0.56, -0.86, -1.38]]}, {"site": "O4", "mean": -1.49, "tensor": [[-1.24, 0.31, -0.79], [0.52, -1.3, 0.88], [-0.79, 0.43, -1.93]]}]}, "ground_state": {"method": "r²SCAN+rVV10", "program": "our DFT code", "energy_above_hull_meV_per_atom": 125, "magnetic_order_without_4f_moments": "none"}, "run_times": {"this_property": ["Our DFT code, HSE06 single point (50 atoms, 6 k-points): 61 s on 16 vCPUs (AMD EPYC).", "Our DFT code, HSE06 DFPT permittivity and Born charges with their ground state (50 atoms, 6 k-points): 8.9 min on 16 vCPUs (Intel Xeon).", "Together these used 2.7 vCPU-hours."]}}